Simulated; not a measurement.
{"formula": "MoRh2Cu", "space_group": "I4/mmm", "property": "Bader charges", "method": {"name": "r²SCAN, with Bader's analysis of the density", "program": "our DFT code", "known_error": "In our tests on over 100 crystals, our DFT code's and VASP's mean charges of an element differed by 0.01 e in the median, and by about 0.3 e at most, in perchlorates, where our DFT code's match a calculation with all the electrons."}, "notes": ["A Bader charge is not an oxidation state: in a salt it's usually smaller, and in an alloy it also counts how the atoms share the space.", "Our own script averages the atoms' charges, and gives any maximum of the density on a bond between two like atoms of a non-metal or metalloid to those atoms.", "Electrons between the atoms, as in an electride, count as an atom's unless the density has a maximum there."], "structure": {"cell": {"a": 3.867, "c": 7.277}, "sites": [["Mo", "2a", 0, 0, 0], ["Rh", "4d", 0, 0.5, 0.25], ["Cu", "2b", 0, 0, 0.5]], "relaxed_in": "r²SCAN", "starting_structure": "a calculated one from the Alexandria database"}, "values": {"mean_charges_e": {"Mo": 0.99, "Rh": -0.5, "Cu": 0.01}, "mean_basin_volumes_Å3": {"Mo": 12.9, "Rh": 15.2, "Cu": 11.0}}, "ground_state": {"method": "r²SCAN", "program": "our DFT code", "energy_above_hull_meV_per_atom": 54, "magnetic_order": "none"}, "run_times": {"this_property": ["Our DFT code, r²SCAN single point with Bader charges (4 atoms, 3,888 k-points): 16 s on 4 vCPUs (AMD EPYC)."]}}